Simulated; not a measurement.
{"formula": "CoIn2Se4", "space_group": "I-42m", "property": "band gap", "method": {"name": "HSE06, without phonons or spin–orbit coupling", "program": "dft", "known_error": "In our tests on 44 magnetic insulators of 3d metals, HSE06 missed the measured gap, mostly an edge of absorption, by 0.7 eV on average, and was usually too wide."}, "notes": ["Whether the gap is direct is judged in the zone of the magnetic cell, which is twice as large as the crystal's primitive cell and folds its bands.", "HSE06 can open a false gap in a magnetic chalcogenide, pnictide or intermetallic compound of V, Cr, Fe, Co or Ni that is really a metal, or make a real gap far too wide: in one of our tests three times the measured one.", "HSE06 with spin–orbit coupling isn't set up here for magnets.", "Spin–orbit coupling, which is left out, may change this gap.", "The remaining notes are on the crystal's structure and ground state.", "r²SCAN+rVV10 can choose the wrong magnetic order, or give one to a crystal that really has none."], "values": {"band_gap_eV": 1.99, "gap_type": "indirect", "least_direct_gap_eV": 2.05, "band_gap_with_spin_orbit_eV": null}, "structure": {"cell": {"a": 5.773, "c": 11.208}, "sites": [["Co", "2a", 0, 0, 0], ["In", "4d", 0, 0.5, 0.25], ["Se", "8i", 0.2429, 0.2429, 0.3937]], "relaxed_in": "r²SCAN+rVV10", "starting_structure": "a calculated one from the Open Quantum Materials Database"}, "ground_state": {"method": "r²SCAN+rVV10", "program": "dft", "energy_above_hull_meV_per_atom": 0, "band_gap_eV": 1.35, "magnetic_order": "antiferromagnetic"}, "run_times": {"this_property": ["HSE06 single point with band energies (14 atoms, 25 k-points, bands at 7 k-points, spin-polarised): 88 s on 16 vCPUs (AMD EPYC)."]}}